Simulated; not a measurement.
{"formula": "Na5TlO4", "space_group": "Pbca", "property": "band gap", "method": {"name": "HSE06, without phonons or spin–orbit coupling, but for the values that name the coupling", "program": "dft", "known_error": "In our tests on 150 semiconductors to which it gave 1 to 4 eV, HSE06 missed the measured gap by 0.3 eV on average, and was up to about 1 eV too narrow in ionic ones."}, "notes": ["The change that spin–orbit coupling makes to the gap is from HSE06 made self-consistent with it."], "caution": "The crystal's structure or ground state is in some doubt; see the notes after the results.", "structure": {"cell": {"a": 10.7, "b": 10.757, "c": 10.726}, "sites": [["Na", "8c", 0.1021, 0.1507, 0.1235], ["Na", "8c", 0.1045, 0.6602, 0.8822], ["Na", "8c", 0.1266, 0.6189, 0.1505], ["Na", "8c", 0.1453, 0.1087, 0.3897], ["Na", "8c", 0.1621, 0.6167, 0.6086], ["Tl", "8c", 0.117, 0.1138, 0.8496], ["O", "8c", 0.0005, 0.2442, 0.96], ["O", "8c", 0.0194, 0.5062, 0.7498], ["O", "8c", 0.2393, 0.2453, 0.753], ["O", "8c", 0.2442, 0.0416, 0.9918]], "relaxed_in": "r²SCAN", "starting_structure": "a calculated one from the Materials Project"}, "values": {"band_gap_eV": 2.55, "gap_type": "direct", "valence_top_at": "Γ", "conduction_bottom_at": "Γ", "least_direct_gap_eV": 2.55, "band_gap_with_spin_orbit_eV": 2.55, "least_direct_gap_with_spin_orbit_eV": 2.55}, "ground_state": {"method": "r²SCAN", "program": "dft", "energy_above_hull_meV_per_atom": 0, "band_gap_eV": 1.6, "band_gap_with_spin_orbit_eV": 1.61, "magnetic_order": "none"}, "notes_on_the_results": {"notes": ["The remaining notes are on the crystal's structure and ground state.", "Learned potentials relaxed some other structures of this formula and put them higher, and DFT didn't calculate them, so one may still be lower."]}, "run_times": {"this_property": ["HSE06 single point with band energies (80 atoms, 4 k-points, bands at 4 k-points): 86 s on 32 vCPUs (Intel Xeon).", "HSE06 single point (80 atoms, 4 k-points): 31 s on 32 vCPUs (Intel Xeon).", "HSE06+SOC single point (80 atoms, 4 k-points): 5.6 min on 32 vCPUs (Intel Xeon).", "Together these used 4.0 vCPU-hours."]}}